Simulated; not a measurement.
{"formula": "Ca4Al6O13", "space_group": "I-43m", "property": "Bader charges", "method": {"name": "r²SCAN, with Bader's analysis of the density", "program": "our DFT code", "known_error": "In our tests on over 100 crystals, our DFT code's and VASP's mean charges of an element differed by 0.01 e in the median, and by about 0.3 e at most, in perchlorates, where our DFT code's match a calculation with all the electrons."}, "notes": ["Sites are numbered by element in the order of the structure's list, and are given only where an element's atoms differ by 0.05 e or more.", "A Bader charge is not an oxidation state: in a salt it's usually smaller, and in an alloy it also counts how the atoms share the space.", "Our own script averages the atoms' charges, and gives any maximum of the density on a bond between two like atoms of a non-metal or metalloid to those atoms.", "The remaining notes are on the crystal's structure and ground state.", "The gap in r²SCAN is typically 20 to 30% too narrow, by our tests."], "caution": "The crystal's structure or ground state is in some doubt; see the notes after the results.", "values": {"mean_charges_e": {"Ca": 1.61, "Al": 2.56, "O": -1.68}, "charges_of_unlike_sites_e": {"O1": -1.56, "O2": -1.69}, "mean_basin_volumes_Å3": {"Ca": 14.5, "Al": 3.5, "O": 20.1}}, "structure": {"cell": {"a": 8.794}, "sites": [["Ca", "8c", 0.1538, 0.1538, 0.1538], ["Al", "12d", 0.25, 0.5, 0], ["O", "2a", 0, 0, 0], ["O", "24g", 0.1396, 0.1396, 0.41]], "relaxed_in": "r²SCAN", "starting_structure": "a calculated one from the Materials Project"}, "ground_state": {"method": "r²SCAN", "program": "our DFT code", "energy_above_hull_meV_per_atom": 38, "magnetic_order": "none"}, "notes_on_the_results": {"notes": ["The remaining notes are on the crystal's structure and ground state.", "Learned potentials relaxed some other structures of this formula and put them higher, and DFT didn't calculate them, so one may still be lower."]}, "run_times": {"this_property": ["Our DFT code, r²SCAN single point with Bader charges (23 atoms, 5×5×5 k-mesh): 17 s on 4 vCPUs (AMD EPYC)."]}}